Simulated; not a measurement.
{"formula": "NaPaBrCl4", "space_group": "C2/m", "property": "relaxed structure and formation energy", "method": {"name": "r²SCAN+rVV10", "program": "dft", "known_error": "On compounds of Pa to Cm in our tests, with or without rVV10, it missed over 50 measured formation enthalpies by 0.07 to 0.08 eV per atom and 147 volumes by 2.2% on average. Its competing phases and elements may have used any of our builds. Put on one zero, their energies agreed within 0.13 meV per atom in nine of ten, but about one magnetic run in fifty ended in another state."}, "notes": ["The values with spin–orbit coupling rest on a further run, with no atom moved and the spins started along c. All the others leave it out. With Pa to Cm we haven't tested the coupling's effect on the formation energy against measurement, and it can differ much between functionals and between programs.", "The hull is built from a list of measured and predicted phases of these elements, in the same method. Most of those were relaxed by a learned potential and then loosely by DFT, which in a few left the potential's cell as it was.", "In our tests the cohesive energies of Th to Cm missed by up to 1 eV per atom.", "A label such as Cl1 counts that element's sites, in the structure's order.", "The formation energy is relative to bcc Na, tetragonal Pa, solid Br₂ and Cl₂ molecules.", "Our list of phases has no other structure of this formula, so none was compared.", "Few compounds of Pa have been made, so a missing competing phase is likelier than usual.", "A partly filled 5f shell has several states in r²SCAN, and a calculation can end in one that is up to 0.1 eV per atom above the lowest, with another gap and another ranking of the magnetic orders.", "The moments on protactinium are the spins alone, without the orbital moment, which opposes the spin and is usually as large or larger. The real moments on protactinium, and their order, may be quite different, or they may vanish.", "Protactinium has no stable isotope, so this crystal is radioactive.", "With spin–orbit coupling a gap in r²SCAN+rVV10 is usually too narrow, so it needn't be nearer the real one than the gap without.", "r²SCAN+rVV10 can choose the wrong magnetic order, or give one to a crystal that really has none."], "caution": "Some of these results are doubtful; see the notes after them.", "values": {"formation_energy_eV_per_atom": -2.076, "energy_above_hull_meV_per_atom": 78, "cohesive_energy_eV_per_atom": 4.18, "band_gap_eV": 1.06, "gap_is_direct": true, "least_direct_gap_eV": 1.06, "density_g_per_cm3": 3.4, "volume_Å3_per_atom": 33.23, "magnetic_order": "antiferromagnetic", "kind_of_order_is_decided_in_this_method": false, "net_moment_μB_per_formula_unit": 0.0, "formation_energy_with_spin_orbit_eV_per_atom": -2.074, "band_gap_with_spin_orbit_eV": 0.89, "dimensions_of_bonding": 3, "is_polar": false, "nearest_neighbours_Å": {"Pa–Cl": 2.59, "Na–Cl": 2.7, "Pa–Br": 2.9}, "neighbours": {"Na": "5 Cl at 2.70 to 2.84 Å", "Pa": "4 Cl (1 at 2.59, 2 at 2.60 and 1 at 2.67 Å) and 2 Br at 2.90 Å [PaCl₄Br₂ octahedron, angles 82 to 107°]", "Br": "2 Pa at 2.90 Å (98° apart)", "Cl1": "1 Pa at 2.67 Å and 2 Na at 2.76 and 2.84 Å", "Cl2": "1 Pa at 2.59 Å and 1 Na at 2.75 Å", "Cl3": "1 Pa at 2.60 Å and 1 Na at 2.70 Å"}, "lowest_mixture_of_other_formulas": [{"formula": "PaCl4", "space_group": "I4_1/a", "share_of_atoms": 0.714, "formation_energy_eV_per_atom": -2.297, "structure_is_by_analogy": true}, {"formula": "NaBr", "space_group": "Fm-3m", "share_of_atoms": 0.286, "formation_energy_eV_per_atom": -1.8, "structure_is_from": "the Materials Project"}], "energy_above_that_mixture_meV_per_atom": 78}, "structure": {"cell": {"a": 12.119, "b": 8.846, "c": 9.034, "beta": 106.12}, "sites": [["Na", "4i", 0.118, 0, 0.3803], ["Pa", "4i", 0.3473, 0, 0.801], ["Br", "4i", 0.4046, 0, 0.1352], ["Cl", "4i", 0.1189, 0, 0.6947], ["Cl", "4i", 0.3512, 0, 0.5157], ["Cl", "8j", 0.1449, 0.2072, 0.1734]], "relaxed_in": "r²SCAN+rVV10", "before_relaxation": {"source": "a calculated one from the Alexandria database", "space_group": "C2/m", "cell": {"a": 12.195, "b": 9.429, "c": 11.54, "beta": 118.29}, "sites": [["Na", "4i", 0.129, 0, 0.3348], ["Pa", "4i", 0.347, 0, 0.795], ["Br", "4i", 0.3806, 0, 0.0637], ["Cl", "4i", 0.1047, 0, 0.6888], ["Cl", "4i", 0.3469, 0, 0.5683], ["Cl", "8j", 0.148, 0.2228, 0.1949]]}}, "notes_on_the_results": {"notes": ["DFT reaches this structure both by itself and after a learned potential has taken the relaxation's first steps. No distortion of lower symmetry was looked for, except any that an order of spins or orbitals brings, so the crystal may be unstable against one.", "The lowest orders that were compared lie within 1 meV per magnetic atom of each other, so in this method the crystal would order only below about 10 K, if at all, unless other pairs of spins couple more strongly.", "The crystal's relaxation moved far from the starting structure.", "Through its 5 Cl, Na shares edges with 1 Na and 1 Pa, and corners with 3 Pa. Through its 2 Br and 4 Cl, Pa shares edges with 1 Na and 1 Pa, and corners with 3 Na.", "The PaCl₄ in the mixture lies 2 meV per atom below a measured form, which is in space group I4_1/amd (COD 4031206).", "The magnetic order is undecided, since the lowest states are too close to rank with confidence.", "The gap depends on the order: in r²SCAN+rVV10 and on the same k-points, another state, with a net moment of 1.0 μB per formula unit, has a gap that is 0.20 eV narrower.", "The band gap is direct, at Γ. r²SCAN puts the filled 5f levels of protactinium too high and the empty ones too low, so the real gap may be much wider than r²SCAN's, as it was by 1.5 to 2 eV in our tests of three dioxides."]}, "run_times": {"relaxation_and_ground_state": ["The learned potential PET-MAD, first guess at the structure, which DFT may not use (14 atoms): 18 s on 4 vCPUs (AMD EPYC).", "r²SCAN+rVV10 single point (14 atoms, 18 k-points, spin-polarised): 2.7 min on 4 vCPUs (Intel Xeon).", "r²SCAN+rVV10 relaxation, 4 runs (14 atoms, spin-polarised): from 17 s (48 k-points, 2 steps) to 89 s (45 k-points, 10 steps) on 16 vCPUs (Intel Xeon), summing to 3.2 min.", "r²SCAN+rVV10 single point, 27 runs (spin-polarised): from 5 s (14 atoms, 36 k-points, light settings) to 41 s (14 atoms, 84 k-points) on 16 vCPUs, summing to 7.0 min.", "r²SCAN+rVV10 single point, 2 runs (14 atoms): 13 s (30 k-points, light settings) and 39 s (18 k-points, spin-polarised) on 4 vCPUs (Intel Xeon).", "r²SCAN+rVV10 single point with band energies, 3 runs (14 atoms, spin-polarised): from 15 s (18 k-points, bands at 10 k-points) to 78 s (84 k-points, bands at 78 k-points) on 16 vCPUs (Intel Xeon), summing to 2.0 min.", "r²SCAN+rVV10+SOC single point with band energies, 2 runs (14 atoms, 18 k-points): 15 s (with a search for the band edges over many further k-points) and 31 s (bands at 10 k-points) on 16 vCPUs.", "Together these used 3.7 vCPU-hours."]}}